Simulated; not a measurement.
{"title": "PH₂* + H* → PH* + H₂(g), at the two atoms of one dimer (Ge–PH₂ and Ge–H) on otherwise H-covered Ge(001)-2×1", "sort": "elimination from an adsorbed fragment", "process": "epitaxy on Ge from the vapour, or its doping, pretreatment or contamination", "equation": "PH₂* + H* → PH* + H₂(g)", "surface": "H-covered Ge(001)-2×1: rows of dimers, eight to a cell. Each dangling bond bears H, except at the reacting site. The site is the two atoms of one dimer (Ge and Ge), of which the first bears PH₂ and the second H. In the equation, * marks a group on the surface.", "series": [{"series": "elimination from an adsorbed fragment, as the reaction changes (crystal: Ge; face: (001)-2×1; cover of the other sites: H; site: the two atoms of one dimer)", "what_changes": "the reaction", "here": "PH₂* + H* → PH* + H₂(g), at the two atoms of one dimer (Ge–PH₂ and Ge–H)"}, {"series": "elimination from an adsorbed fragment, as the crystal changes (reaction: PH₂* + H* → PH* + H₂(g); face: (001)-2×1; cover of the other sites: H; site: the two atoms of one dimer)", "what_changes": "the crystal", "here": "Ge, at the two atoms of one dimer (Ge–PH₂ and Ge–H)"}, {"series": "elimination from an adsorbed fragment, as the face changes (reaction: PH₂* + H* → PH* + H₂(g); crystal: Ge; cover of the other sites: H)", "what_changes": "the face", "here": "(001)-2×1, at the two atoms of one dimer (Ge–PH₂ and Ge–H)"}, {"series": "elimination from an adsorbed fragment, as the site changes (reaction: PH₂* + H* → PH* + H₂(g); crystal: Ge; face: (001)-2×1; cover of the other sites: H)", "what_changes": "the site", "here": "at the two atoms of one dimer (Ge–PH₂ and Ge–H)"}], "method": {"slab": "The slab has 7 atomic layers, and was built at the bulk's r²SCAN+rVV10 lattice constants. Its lowest two layers are held, as is the underside's ending of H. The top's reconstruction and cover were chosen, and weren't tested against others. For this record DFT relaxed all but the 64 held atoms of the slab's 162 (Ge₁₁₂PH₄₉), in a periodic cell of 16.00 by 16.00 Å at 90° (2.56 nm²) that is 25 Å high.", "dft": "Plane-wave PAW DFT in our DFT code, with a cutoff of 510 eV (around which the plane waves fade out), the single k-point (0.25, 0.25), Gaussian smearing of 0.02 eV and a dipole correction. Each gas is one molecule in a box, at the same cutoff. Structures were converged on r²SCAN+rVV10's own forces, to 0.03 eV/Å unless a doubt says otherwise, by our optimiser, in which a learned potential only chooses the next point. Each energy is then a single point with a search for lower electronic states, magnetic ones included. The values in HSE06-D3(BJ), rev-vdW-DF2 and RPBE are such single points on r²SCAN+rVV10's structures, and not those methods' own minima or saddles. RPBE has no dispersion term, so can put a state that dispersion binds, as it does a large adsorbed molecule, far too high.", "search": "Paths were searched with the potential PET-MAD (PET-MAD-S 1.6, learned from r²SCAN without spin), with D3(BJ) added. From 4 choices of reacting atoms it relaxed 96 poses with the bonds half made, tried to climb from 15 of them to saddles, and drove the bonds from 10 other starts, and found 12 paths, repeats included. The choices were of these sorts: the group's H leaves with the other site's H; the group's H leaves with the other site's H, and its P atom bonds to that site. 2 of the lowest paths were then tried in DFT. The record gives one that runs downhill from the gas if there is one, and otherwise the lowest, preferring those without side reactions. Each saddle has a negative curvature in DFT, and was followed down on both sides. A lower path, or another reaction altogether, may exist.", "zero_point_terms": "They are harmonic, from the vibrations of 8 atoms at and around the reacting bonds, with all the others held. Each is for r²SCAN+rVV10's own states, and needn't suit a method whose value is between others."}, "known_errors": ["This sort of step hasn't been checked against measurements. Where 17 of our saddles' energies from the gas were set against experiments, mostly for small molecules on silicon and metals, r²SCAN+rVV10 was off by 0.38 eV on average (70% of their mean size), and too low in 16. On the same structures the error was 0.30 eV (55%) in rev-vdW-DF2, 0.28 eV (51%) in RPBE.", "In 94 random steps of this kind, a second search with two to four times the tries found a path more than 0.1 eV lower, or one with no barrier, in 6, where barriers averaged 1.0 eV. Six slower ones hadn't ended, and neither search can find a mechanism that wasn't among its routes.", "On our structures, mostly of non-metals, VASP's single points repeated 133 of r²SCAN+rVV10's barriers to 0.008 eV on average (1% of their mean size), and 159 reaction energies to 0.012 eV (1%). A finer k-mesh moved such values by under 0.01 eV on average (under 1%), and by 0.17 eV at most.", "Energies are electronic ones, extrapolated to no smearing, with no zero-point, thermal or entropy terms and no spin–orbit coupling. They hold for this slab and coverage, and the slab's size wasn't varied for this case."], "doubts": ["Some of these results are doubtful; see the notes after them."], "reacting_bonds": {"site_and_mechanism": "the group's H leaves with the other site's H", "bonds_to_form": ["H162–H159"], "bonds_to_break": ["P160–H162", "Ge12–H159"]}, "outcome": "One saddle was found on the path.", "values": [{"quantity": "barrier", "definition": "The energy of the saddle less that of the surface before the step.", "eV": {"r²SCAN+rVV10": 2.05, "HSE06-D3(BJ)": 2.13, "rev-vdW-DF2": 1.77, "RPBE": 1.81}, "agreement": "The slab's 3 methods with dispersion span 0.36 eV, or 18% of r²SCAN+rVV10's value.", "zero_point_term_to_add_eV": {"r²SCAN+rVV10": -0.12}}, {"quantity": "reverse barrier", "definition": "The energy of the saddle less that of the path's end.", "eV": {"r²SCAN+rVV10": 0.05, "HSE06-D3(BJ)": 0.06, "rev-vdW-DF2": -0.06, "RPBE": 0.05}, "agreement": "The slab's 3 methods with dispersion disagree on the sign, and span 0.12 eV.", "zero_point_term_to_add_eV": {"r²SCAN+rVV10": 0.05}}, {"quantity": "largest rise", "definition": "Each method's own largest rise from one state to a later one, between the reactants and the products, among the states that it calculated. In r²SCAN+rVV10 it's from the surface before the step to the saddle.", "eV": {"r²SCAN+rVV10": 2.05, "HSE06-D3(BJ)": 2.13, "rev-vdW-DF2": 1.88, "RPBE": 1.81}, "agreement": "The slab's 3 methods with dispersion span 0.25 eV, or 12% of r²SCAN+rVV10's value.", "zero_point_term_to_add_eV": {"r²SCAN+rVV10": -0.12}}, {"quantity": "reaction energy", "definition": "The energy of the products apart less that of the surface before the step. It's negative where the step releases energy. The surface after was relaxed from this path's end, and may not be in its lowest form.", "eV": {"r²SCAN+rVV10": 2.02, "HSE06-D3(BJ)": 2.13, "rev-vdW-DF2": 1.88, "RPBE": 1.75}, "agreement": "The slab's 3 methods with dispersion agree on the sign, and span 0.25 eV, or 12% of r²SCAN+rVV10's value. RPBE, without dispersion, has the same sign as r²SCAN+rVV10.", "zero_point_term_to_add_eV": {"r²SCAN+rVV10": -0.18}}, {"quantity": "reaction energy to the lowest product found", "definition": "The same equation's energy, to the lowest product of a separate search over sites and conformers, which a learned potential proposed and DFT relaxed. No path to that product was calculated. This case's series take this value. Its route or site, before it relaxed: the group's H leaves with the other site's H, and its P atom bonds to that site. In it Ge12 is bonded to P160, Ge24, Ge28 and Ge11; P160 is bonded to H162, Ge11 and Ge12.", "eV": {"r²SCAN+rVV10": 1.07, "HSE06-D3(BJ)": 1.16, "rev-vdW-DF2": 0.94, "RPBE": 0.91}, "agreement": "The slab's 3 methods with dispersion agree on the sign, and span 0.22 eV, or 21% of r²SCAN+rVV10's value. RPBE, without dispersion, has the same sign as r²SCAN+rVV10."}, {"quantity": "reaction energy before anything leaves", "definition": "The energy of the path's end less that of the surface before the step.", "eV": {"r²SCAN+rVV10": 1.99, "HSE06-D3(BJ)": 2.07, "rev-vdW-DF2": 1.82, "RPBE": 1.76}, "agreement": "The slab's 3 methods with dispersion agree on the sign, and span 0.25 eV, or 13% of r²SCAN+rVV10's value. RPBE, without dispersion, has the same sign as r²SCAN+rVV10.", "zero_point_term_to_add_eV": {"r²SCAN+rVV10": -0.16}}, {"quantity": "desorption energy of what leaves", "definition": "The energy of the products apart less that of the path's end. It includes the surface's relaxation afterwards, and no barrier to it was searched for.", "eV": {"r²SCAN+rVV10": 0.03, "HSE06-D3(BJ)": 0.05, "rev-vdW-DF2": 0.05, "RPBE": -0.02}, "agreement": "The slab's 3 methods with dispersion agree on the sign, and span 0.02 eV.", "zero_point_term_to_add_eV": {"r²SCAN+rVV10": -0.02}}], "rate_constants": {"about": "log₁₀ of rates in s⁻¹ over one saddle at one site, by harmonic transition-state theory. Each takes its method's energies, and r²SCAN+rVV10's quantum vibrations of the atoms that the zero-point terms cover, with those under 50 cm⁻¹ raised to that. The spread is that of the methods with dispersion. It isn't the whole error, since tunnelling, other paths, anharmonic motion and the other atoms' entropy are left out. None is given where a barrier is too low for the theory, or from a molecule that the method binds by under 3kT. They haven't been checked against measurements, and aren't rates of growth or etching.", "tables": [{"of": "From the surface before the step over the saddle.", "rates": [{"celsius": 300, "log10_per_second": {"r²SCAN+rVV10": -3.5, "HSE06-D3(BJ)": -4.2, "rev-vdW-DF2": -1.1, "RPBE": -1.4}, "spread_in_decades": 3.1}, {"celsius": 400, "log10_per_second": {"r²SCAN+rVV10": -0.9, "HSE06-D3(BJ)": -1.5, "rev-vdW-DF2": 1.2, "RPBE": 0.9}, "spread_in_decades": 2.7}, {"celsius": 500, "log10_per_second": {"r²SCAN+rVV10": 1.1, "HSE06-D3(BJ)": 0.6, "rev-vdW-DF2": 2.9, "RPBE": 2.6}, "spread_in_decades": 2.3}]}]}, "notes": ["In rev-vdW-DF2 the atoms' moments differ much from r²SCAN+rVV10's in the saddle."], "states": {"about": "All of these are r²SCAN+rVV10's, unless a key names another method. An atom's number is its place in the cell, and a bonded neighbour is any atom within about 1.3 times the sum of the covalent radii, which at a saddle can be a mere contact. Energies count from the surface before the step, with any arriving gas far away. An imaginary wavenumber is from DFT's curvature along a direction that the optimiser's model gave, so its size is a lower limit. Stiff vibrations are the harmonic ones above 1300 cm⁻¹, of the atoms around the reacting bonds alone. Bader's charges are left out where their basins were doubtful, and on a slab with covalent bonds between like atoms, where their signs can mislead. Löwdin's are on another scale, and are too positive by the electrons that their orbitals miss, as their mean shows. Atoms' moments are Hirshfeld's. A slab's gap and edges are those of the whole thin slab at its k-points, surface states and underside included, so they aren't the material's own. Those points omit Γ, so they can overstate even the slab's gap, and serve only to compare states. Where a molecule has no bound empty level, its LUMO is a state of its box. The dipole is the whole cell's, and is positive where its positive end is on top.", "in_order": [{"state": "the surface before the step", "is": "a minimum", "energy_eV": 0.0, "lengths_Å": {"H162–H159": 3.52, "P160–H162": 1.42, "Ge12–H159": 1.54}, "stiff_vibrations_per_cm": [2045, 2369, 2380], "bonded_neighbours_Å": {"Ge12": "H159 1.54, Ge28 2.45, Ge24 2.45, Ge11 2.50", "H159": "Ge12 1.54", "P160": "H162 1.42, H161 1.42, Ge11 2.34", "H162": "P160 1.42"}, "loewdin_charges_e": {"Ge12": 0.09, "H159": -0.02, "P160": 0.01, "H162": 0.04, "mean of all atoms": 0.03}, "gap_eV": {"r²SCAN+rVV10": 1.77, "HSE06-D3(BJ)": 2.17}, "band_edges_from_the_vacuum_eV": {"r²SCAN+rVV10": {"highest_filled": -5.1, "lowest_empty": -3.33}, "HSE06-D3(BJ)": {"highest_filled": -5.28, "lowest_empty": -3.11}}, "dipole_e_Å": 0.21}, {"state": "the path's start", "is": "a minimum", "energy_eV": 0.0, "lengths_Å": {"H162–H159": 3.54, "P160–H162": 1.42, "Ge12–H159": 1.54}}, {"state": "the saddle", "is": "a saddle", "energy_eV": 2.05, "lengths_Å": {"H162–H159": 0.77, "P160–H162": 2.36, "Ge12–H159": 2.47}, "angles_deg": {"P160–H162–H159": 142, "Ge12–H159–H162": 123}, "imaginary_wavenumber_per_cm": 272, "stiff_vibrations_per_cm": [2343, 3668], "bonded_neighbours_Å": {"Ge12": "Ge24 2.46, Ge28 2.46, Ge11 2.57", "H159": "H162 0.77", "P160": "H161 1.43, Ge11 2.28", "H162": "H159 0.77"}, "loewdin_charges_e": {"Ge12": 0.07, "H159": 0.02, "P160": -0.05, "H162": 0.03, "mean of all atoms": 0.03}, "moments_muB": {"cell": 0.0, "P160": 0.56, "Ge12": -0.33}, "gap_eV": {"r²SCAN+rVV10": 0.93, "HSE06-D3(BJ)": 1.24}, "dipole_e_Å": 0.07}, {"state": "the path's end", "is": "a minimum", "energy_eV": 1.99, "lengths_Å": {"H162–H159": 0.74, "P160–H162": 3.18, "Ge12–H159": 3.33}, "stiff_vibrations_per_cm": [2344, 4374], "bonded_neighbours_Å": {"Ge12": "Ge24 2.46, Ge28 2.47, Ge11 2.56", "H159": "H162 0.74", "P160": "H161 1.43, Ge11 2.29", "H162": "H159 0.74"}, "loewdin_charges_e": {"Ge12": 0.03, "H159": 0.03, "P160": -0.02, "H162": 0.04, "mean of all atoms": 0.03}, "moments_muB": {"cell": 0.0, "P160": 0.74, "Ge12": -0.46}, "gap_eV": {"r²SCAN+rVV10": 0.87, "HSE06-D3(BJ)": 1.19}, "dipole_e_Å": 0.11}, {"state": "the surface after the step", "is": "a minimum", "stiff_vibrations_per_cm": [2344], "bonded_neighbours_Å": {"Ge12": "Ge24 2.46, Ge28 2.46, Ge11 2.56", "P160": "H161 1.43, Ge11 2.29"}, "loewdin_charges_e": {"Ge12": 0.03, "P160": -0.02, "mean of all atoms": 0.03}, "moments_muB": {"cell": 0.0, "P160": 0.77, "Ge12": -0.49}, "gap_eV": {"r²SCAN+rVV10": 0.87, "HSE06-D3(BJ)": 1.19}, "band_edges_from_the_vacuum_eV": {"r²SCAN+rVV10": {"highest_filled": -5.06, "lowest_empty": -4.2}, "HSE06-D3(BJ)": {"highest_filled": -5.21, "lowest_empty": -4.02}}, "dipole_e_Å": 0.1}, {"state": "the leaving gas", "is": "a molecule of H₂", "lengths_Å": {"H162–H159": 0.74}, "stiff_vibrations_per_cm": [4432], "bonded_neighbours_Å": {"H159": "H162 0.74", "H162": "H159 0.74"}, "loewdin_charges_e": {"H159": 0.04, "H162": 0.04, "mean of all atoms": 0.04}, "homo_lumo_gap_eV": {"r²SCAN+rVV10": 10.91, "HSE06-D3(BJ)": 11.49}}]}, "structures": {"about": "Positions in Å of the reacting groups and the atoms that hold them, with the vacuum along +z. The slab is periodic in its plane, so two bonded atoms may be printed a cell apart. The minima and saddles are r²SCAN+rVV10's.", "the path's start": "Ge11 8.74 8.00 15.33; Ge12 11.25 8.00 15.33; Ge24 11.89 6.00 14.07; Ge28 11.89 10.00 14.07; H159 11.76 8.00 16.78; P160 7.76 7.94 17.45; H161 8.64 6.92 17.93; H162 8.58 8.98 17.98", "the saddle": "Ge11 8.62 8.01 15.37; Ge12 11.19 8.00 15.37; Ge24 11.90 6.02 14.09; Ge28 11.89 9.98 14.09; H159 10.73 8.15 17.80; P160 7.74 8.10 17.47; H161 7.93 6.70 17.67; H162 10.02 8.21 18.09", "the path's end": "Ge11 8.68 8.01 15.36; Ge12 11.24 8.00 15.40; Ge24 11.89 6.01 14.09; Ge28 11.89 9.98 14.09; H159 10.96 8.26 18.71; P160 7.56 8.03 17.36; H161 7.96 6.69 17.67; H162 10.28 8.36 18.98"}, "notes_on_the_results": {"doubts": ["On this path the group's P atom doesn't bond to the site that has lost its H. So the path's reaction energy, and any reverse barrier, are those of a form that lies well above the lowest product."]}, "run_times": ["relaxations with the learned potential PET-MAD and D3(BJ) (162 atoms): 33 s on 8 vCPUs (Intel Xeon).", "search for the step's paths with the learned potential PET-MAD and D3(BJ) (162 atoms): 2,698 s on 16 vCPUs (Intel Xeon).", "r²SCAN+rVV10 relaxation in our DFT code, with the learned potential PET-MAD choosing the steps, 3 runs (160 to 162 atoms): 111 to 608 s each on 16 vCPUs (AMD EPYC, Intel Xeon).", "r²SCAN+rVV10 single point in our DFT code, with a search for lower electronic states, 7 runs (160 to 162 atoms): 628 to 1,572 s each on 16 vCPUs (AMD EPYC, Intel Xeon, Intel Xeon 6975P-C).", "r²SCAN+rVV10 search for saddles and their ends in our DFT code, with the learned potential PET-MAD choosing the steps (162 atoms): 4,607 s on 16 vCPUs (AMD EPYC).", "r²SCAN+rVV10 relaxation of a molecule in our DFT code, with the learned potential PET-MAD choosing the steps (2 atoms): 18 s on 8 vCPUs (AMD EPYC).", "r²SCAN+rVV10 single point of a molecule in our DFT code, with a search for lower electronic states (2 atoms): 21 s on 8 vCPUs (AMD EPYC).", "rev-vdW-DF2 single point of a molecule in our DFT code, with a search for lower electronic states (2 atoms): 25 s on 8 vCPUs (Intel Xeon).", "RPBE single point of a molecule in our DFT code, with a search for lower electronic states (2 atoms): 9 s on 8 vCPUs (Intel Xeon).", "HSE06-D3(BJ) single point of a molecule in our DFT code, with a search for lower electronic states (2 atoms): 16 s on 8 vCPUs (Intel Xeon).", "rev-vdW-DF2 single point in our DFT code, with a search for lower electronic states, 2 runs (160 to 162 atoms): 245 to 595 s each on 16 vCPUs (Intel Xeon, Intel Xeon 6975P-C).", "RPBE single point in our DFT code, with a search for lower electronic states, 2 runs (160 to 162 atoms): 319 to 546 s each on 16 vCPUs (Intel Xeon, Intel Xeon Platinum 8488C).", "HSE06-D3(BJ) single point in our DFT code, with a search for lower electronic states, 2 runs (160 to 162 atoms): 39 to 46 s each on one H100.", "rev-vdW-DF2 single points on 3 structures in our DFT code, with a search for lower electronic states (162 atoms): 1,881 s on 16 vCPUs (AMD EPYC).", "RPBE single points on 3 structures in our DFT code, with a search for lower electronic states (162 atoms): 1,611 s on 16 vCPUs (AMD EPYC).", "HSE06-D3(BJ) single points on 3 structures in our DFT code, with a search for lower electronic states (162 atoms): 131 s on one H100.", "r²SCAN+rVV10 force constants by finite differences in our DFT code, 4 runs (160 to 162 atoms): 1,205 to 6,233 s each on 16 vCPUs (AMD EPYC, Intel Xeon 6975P-C).", "r²SCAN+rVV10 force constants by finite differences in our DFT code (2 atoms): 68 s on 8 vCPUs (Intel Xeon).", "search for the lowest product with the learned potential PET-MAD and D3(BJ) (162 atoms): 367 s on 16 vCPUs (AMD EPYC).", "ωB97M-V single point in our DFT code, with a search for lower electronic states (160 atoms): 120 s on one H100."]}